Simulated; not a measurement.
{"material": "an amorphous solid of 58.1% CaO, 27.1% Al₂O₃, 7.9% SiO₂, 6.9% MgO by moles", "nominal_atomic_percent": {"Al": 18.74, "Ca": 20.09, "Mg": 2.39, "O": 56.05, "Si": 2.73}, "how_its_cells_were_made": "The learned potential PET-MAD-S 1.6 cooled 6 melts of about 99 atoms (starting temperature 3300 to 3800 K) at 72 to 84 K/ps, with its pressure corrected to DFT's, to 45% of their starting temperature, and then to 300 K in a few ps. VASP, in r²SCAN+rVV10 without spin, then relaxed each glass's atoms and volume at 0 K. Springs kept the hot anions from pairing. So fast a quench leaves more disorder than a real glass has, and the composition may really crystallise or unmix.", "cell": "Number 6 of 6. One cell's values scatter about the glass's.", "atoms_in_the_cell": {"Al": 20, "Ca": 21, "Mg": 2, "O": 57, "Si": 2}, "structure": {"method": "A learned potential's quench, last relaxed in r²SCAN+rVV10 by our DFT code.", "cubic_cell_side_angstrom": 11.124, "positions_angstrom": {"Al": [[6.47, 3.22, 9.77], [3.89, 5.86, 4.41], [3.32, 9.27, 0.22], [10.87, 1.63, 4.56], [8.86, 3.95, 5.52], [6.36, 2.1, 1.35], [6.03, 3.39, 6.67], [1.9, 3.6, 9.4], [1.98, 11.1, 3.78], [4.84, 10.75, 2.41], [6.43, 9.28, 4.33], [9.2, 9.11, 7.67], [8.42, 10.71, 9.44], [2.96, 6.76, 1.99], [8.74, 6.7, 3.67], [4.31, 4.25, 0.8], [10.71, 11.02, 1.89], [6.36, 8.28, 10.14], [0.6, 10.6, 6.43], [2.78, 9.88, 8.62]], "Ca": [[0.95, 7.3, 9.76], [0.4, 0.55, 9.52], [3.81, 2.55, 3.85], [2.58, 4.21, 6.31], [9.14, 5.56, 0.41], [2.19, 1.21, 0.86], [6.14, 7.24, 1.92], [7.89, 1.3, 3.74], [9.42, 9.59, 4.29], [3.93, 1.83, 8.18], [0.4, 8.1, 2.05], [3.17, 8.34, 5.74], [7.92, 5.95, 8.61], [0.53, 4.74, 3.77], [8.61, 1.63, 7.4], [9.4, 2.5, 0.18], [4.4, 6.02, 8.39], [6.5, 6.75, 5.9], [10.43, 6.97, 6.19], [6.94, 4.32, 3.22], [6.02, 9.69, 7.51]], "Mg": [[9.22, 8.55, 0.1], [5.37, 11.07, 10.45]], "O": [[10.95, 4.0, 1.08], [10.0, 3.14, 4.46], [7.66, 8.02, 4.04], [10.63, 0.85, 6.12], [8.49, 7.65, 7.1], [1.44, 1.68, 4.1], [2.4, 8.05, 1.0], [4.37, 10.74, 8.72], [2.6, 3.58, 1.1], [7.48, 10.58, 4.8], [10.5, 5.94, 8.39], [6.98, 10.0, 10.13], [6.33, 2.41, 8.15], [8.52, 5.54, 4.99], [8.1, 5.93, 2.27], [4.03, 10.83, 0.82], [9.74, 9.57, 1.72], [5.57, 5.82, 3.98], [8.12, 10.52, 7.69], [9.64, 9.39, 9.42], [10.04, 0.55, 3.41], [3.07, 7.24, 3.66], [10.4, 7.22, 3.89], [1.45, 5.8, 1.92], [7.61, 7.39, 10.97], [11.03, 0.96, 0.58], [6.16, 0.74, 2.39], [7.36, 2.98, 5.45], [2.79, 4.5, 4.12], [2.22, 1.95, 9.89], [2.09, 9.9, 10.24], [2.71, 8.23, 8.05], [7.91, 2.7, 1.88], [3.17, 4.05, 8.35], [3.78, 6.16, 6.15], [10.59, 9.25, 6.61], [5.5, 9.22, 2.85], [1.22, 10.49, 2.33], [5.18, 3.26, 1.98], [9.2, 1.11, 9.51], [5.1, 4.19, 10.36], [5.39, 8.78, 5.65], [6.22, 1.72, 10.78], [1.58, 5.06, 10.42], [4.49, 2.8, 6.04], [4.31, 5.9, 1.36], [0.37, 4.91, 6.21], [10.59, 7.23, 0.22], [1.68, 10.96, 7.74], [3.65, 0.3, 3.47], [6.29, 5.0, 7.31], [1.59, 10.04, 5.1], [9.29, 3.89, 7.22], [0.4, 3.38, 8.47], [7.99, 4.08, 10.09], [6.09, 7.62, 8.56], [4.86, 8.52, 10.98]], "Si": [[10.75, 4.52, 7.64], [1.3, 4.59, 0.84]]}}, "density": {"method": "The volume that VASP's r²SCAN+rVV10 gave after the learned potential's quench.", "known_error": "It was 4% from the measured density (root mean square) in 45 oxide glasses and dense films.", "g_per_cm3": 2.89}, "thermal_conductivity": {"method": "Calculated by the harmonic theory of Allen and Feldman, in r²SCAN+rVV10 without spin, by our plane-wave PAW DFT code. That relaxed the cell's atoms again at its volume, to 0.003 eV/Å, and found its force constants by perturbation theory, at 500 eV and Γ. They were interpolated to 4×4×4 wavevectors, with the long-ranged forces of the Born charges. A mode's diffusivity sums its couplings to the others by the heat flux, and we gave that sum's delta function a Gaussian's standard deviation of 1.2 meV, which is four spacings of the lower half of the modes. The modes have Bose–Einstein statistics, and the structure is frozen at every temperature. Anharmonicity, the long free paths of sound waves, any electrons' heat and a film's interfaces are left out.", "known_error": "It usually reads low, and it failed its check on films. For about 55 bulk oxide glasses at room temperature, it gave a median 0.8 of the measured value, and 0.65 to 1.1 for eight in ten. About a quarter of those were measured as diffusivities, which we multiplied by our own heat capacities. For 19 oxide and nitride films the median was 0.8 too, but that range was 0.5 to 1.6, and it predicted the changes between one laboratory's films no better than assuming none. In–Zn and In–Ga–Zn oxides read 0.45 to 0.75, and no oxide of Hf or Zr could be checked. Other temperatures are nearly unchecked, and the cold values can be much lower still, as Si₃N₄'s was at 100 K.", "cautions": ["Some of these results are doubtful; see the notes after them."], "at_300_k_w_per_m_k": 1.01, "along_x_y_and_z_at_300_k_w_per_m_k": [0.993, 0.979, 1.05], "by_temperature_w_per_m_k": {"100 K": 0.532, "150 K": 0.732, "200 K": 0.861, "250 K": 0.947, "300 K": 1.01, "400 K": 1.08, "500 K": 1.12, "600 K": 1.15}, "notes_on_the_results": {"cautions": ["In this cell, some interpolated modes away from Γ are imaginary, and are left out."]}}, "dielectric_response": {"method": "Perturbation theory in r²SCAN+rVV10 by our DFT code, on a shifted 2×2×2 mesh, with the ions' part from the harmonic modes at Γ. One soft mode can dominate that part in a cell.", "known_error": "These weren't themselves checked against measurements. In 356 oxide cells both constants were a median 2% above those of a method in VASP, whose static constant erred by about 25% against measured oxides. That one was 1.6 to 1.8 times too high for five of nine films with much La or Zr, and only 0.4 to 0.6 of the four highest measured constants, those of Nb₂O₅, SrTa₂O₆, LaLuO₃ and a bismuth borate.", "electronic_dielectric_constant": 2.86, "static_dielectric_constant": 10.5, "mean_born_charges_e": {"Al": 2.45, "Ca": 2.32, "Mg": 1.91, "O": -1.88, "Si": 2.91}}, "run_times": ["r²SCAN+rVV10 relaxation, perturbation theory with a field and Allen–Feldman sums in our DFT code (102 atoms): 555 s on 16 vCPUs (AMD EPYC)."]}